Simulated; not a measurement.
{"formula": "RaF2", "space_group": "Fm-3m", "property": "lattice thermal conductivity", "of": {"temperature_K": 600}, "method": {"name": "the phonons' Boltzmann equation with three-phonon, four-phonon and isotope scattering, and wave-like tunnelling between branches, on forces from r²SCAN", "program": "The DFT code, phono3py 4.13 and FourPhonon 1.3, with our own scripts for the force constants", "known_error": "In our tests near 300 K, some in PBEsol, crystals that were too anharmonic for this method or had imaginary modes came out at 0.3 to 4 times the measured value."}, "notes": ["Ra is taken as one isotope, and the defects that radioactive decay leaves in a real crystal, which lower its conductivity, are left out.", "Wavevectors q are in the reciprocal axes of the conventional cell.", "The vibrations are calculated without spin–orbit coupling, which can shift them with such heavy atoms.", "The remaining notes are on the crystal's structure and ground state.", "Nearly all the compounds of Ra from which the hull is built are copies of like elements' compounds, so a missing competing phase is likelier than usual.", "The gap of a halide in r²SCAN is typically 25 to 35% too narrow, by our tests.", "With spin–orbit coupling a gap in r²SCAN is usually too narrow, so it needn't be nearer the real one than the gap without."], "caution": "Some of these results are doubtful; see the notes after them.", "structure": {"cell": {"a": 6.391}, "sites": [["Ra", "4a", 0, 0, 0], ["F", "8c", 0.25, 0.25, 0.25]], "relaxed_in": "r²SCAN", "starting_structure": "a measured one from the Crystallography Open Database"}, "values": {"conductivity_W_per_m_K": null}, "ground_state": {"method": "r²SCAN", "program": "dft", "energy_above_hull_meV_per_atom": 0, "magnetic_order": "none"}, "notes_on_the_results": {"notes": ["The conductivity isn't settled, since in displacements as large as thermal motion's at 600 K the cubic forces are 34.7% of the harmonic ones, and we trust force constants of the lattice at rest only up to 30%. Its phonons' widths are on average 6.0% of their frequencies. The fitted force constants give no imaginary phonon.", "The solution itself came to 3.82 W/(m K), as a mean over directions. That and the figures below may be far off, and count as no values. In our tests, crystals that were too anharmonic mostly came out at 0.4 to 0.9 times their measured conductivities, but CuI at 4 times. The force constants were fitted to the forces in 70 randomly displaced supercells, with Born charges found by perturbation theory with r²SCAN.", "The heat capacity is 1.87 MJ/(m³ K). In displacements as large as classical thermal motion's, the cubic forces are 35% of the harmonic ones. The strongest bonds set that figure, which says little of a loosely held atom. Over all the modes, most of which carry little heat, the phonons' widths are on average 6.0% of their frequencies. Four-phonon collisions make 20% of the scattering of those that carry the heat.", "Half of the heat is carried by phonons below 43 cm⁻¹, and nine tenths below 84, in a spectrum that reaches 313 and whose widest gap runs from 117 to 149. Half is carried by free paths of over 27 nm, in modes that hold 1.5% of the heat capacity. Half is carried by phonons that are faster than 1.8 km/s, and half by those that live longer than 12 ps. These medians follow whichever modes still carry the heat, so more scattering can raise them.", "By frequency, in steps of 20 cm⁻¹ from zero, the shares of the heat are 21, 25, 22, 18, 7 and 1%, with 5% above 120. By branch, counted from the lowest at each wavevector, the first 6 carry 26, 34, 35, 1, 1 and 2%, and the other 3 together 1%.", "These are the 8 modes with the largest shares of the heat on this mesh of 4,913 wavevectors, each with its number of equivalent wavevectors, its frequency, speed and lifetime, and their joint share: branch 3 at q = (2/17, 0, 0), ×6, 21 cm⁻¹, 3.4 km/s, 120 ps, 4.8%; branch 3 at q = (1/17, 1/17, 1/17), ×8, 19 cm⁻¹, 3.5 km/s, 74 ps, 4.7%; branch 1 at q = (1/17, 1/17, 1/17), ×8, 9 cm⁻¹, 1.8 km/s, 230 ps, 3.6%; branch 2 at q = (1/17, 1/17, 1/17), ×8, 9 cm⁻¹, 1.8 km/s, 230 ps, 3.6%; branch 3 at q = (3/17, 1/17, 1/17), ×24, 35 cm⁻¹, 3.4 km/s, 25 ps, 3.1%; branch 3 at q = (2/17, 2/17, 0), ×12, 30 cm⁻¹, 3.4 km/s, 35 ps, 2.4%; branch 1 at q = (2/17, 2/17, 0), ×12, 15 cm⁻¹, 1.7 km/s, 110 ps, 1.8%; branch 3 at q = (4/17, 2/17, 0), ×24, 47 cm⁻¹, 3.2 km/s, 16 ps, 1.6%. The modes nearest Γ also stand for the longer waves that the mesh misses, so their shares, and those of the lowest frequencies, depend on the mesh. The four-phonon rates are sampled at random, so the lifetime and share of a mode that is scattered mostly that way can be far off.", "It would be 28% higher without four-phonon scattering, the same with one isotope of each element, and the same by relaxation times, which treat every collision as resisting the flow. Tunnelling between modes gives 3% of it, or 0.13 W/(m K), which is left out of the shares of the heat above. Our own correction for the longest sound waves, which phono3py's mesh samples poorly, gives 9% of the conductivity. In grains of 100 nm, whose walls scatter every phonon, it is 2.62 W/(m K), or 69% as much. Of the heat in those grains, tunnelling aside, half is carried below 55 cm⁻¹ and nine tenths below 93, and the lowest three branches carry 93%. Tunnelling isn't calculated again for the mean values without four-phonon scattering, with one isotope of each element and in grains, but is held at 0.13 W/(m K).", "By the fitted force constants, the lowest optical mode at Γ is 170 cm⁻¹, with 86% of its kinetic energy on F and 14% on Ra; and the lowest mode of the waves that double the cell, at L, is 50 cm⁻¹, moving the atoms mostly across the wavevector, with 93% of its kinetic energy on Ra.", "At 600 K its phonons are strongly damped. Heat then also shifts their frequencies, which is left out, and can change the value by a third or more.", "A separate calculation of its harmonic spectrum, by frozen waves, found no imaginary mode at its own wavevectors."]}, "run_times": {"this_property": ["Drawing of randomly displaced supercells: 1 s on 4 vCPUs (AMD EPYC).", "r²SCAN single point, 74 runs: from 12 s (18 atoms, 6 k-points) to 60 s (30 atoms, 12 k-points) on 4 vCPUs (AMD EPYC), summing to 38 min.", "r²SCAN DFPT permittivity and Born charges with their ground state (3 atoms, 5×5×5 k-mesh): 8 s on 4 vCPUs (AMD EPYC).", "phono3py and FourPhonon, phonon Boltzmann transport with three-phonon scattering and randomly sampled four-phonon processes, after a fit of force constants to given forces (3 atoms, 4,913 three-phonon q-points): 67 s on 16 vCPUs (Intel Xeon).", "Together these used 2.9 vCPU-hours."]}}